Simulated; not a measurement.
{"formula": "Sr4NiRh2C5", "space_group": "C2/m", "property": "optical response and colour of a metal", "method": {"name": "r²SCAN", "program": "dft", "known_error": "In our tests on 21 metals, its reflectance near 633 nm missed the measured one by 4 percentage points in the median, but by 19 to 28 in copper, TiN and AuAl₂, and in an earlier test by 38 in VN."}, "notes": ["The spectrum is that of independent particles, without local fields or spin–orbit coupling. The free electrons' damping isn't calculated, but taken as 0.1 eV. The transitions between bands are smeared by 0.1 eV, and their lifetimes, which would smooth peaks and dips, are left out.", "A reflectance is a flat surface's at normal incidence, and the colour is that of its mirror reflection in daylight. They and ε are means over polarisations. The film is free-standing and has that mean ε, and the sunlight is AM1.5G. The sphere is far smaller than the wavelength, and a value for a range is a mean over photon energy.", "The lowest plasmon is taken as the first energy at which ε₁ rises through zero with an ε₂ under 2, or under 5 if that zero is sharp. The strongest peak of energy loss can lie far higher. Over 8 eV ε₁ often grazes zero, so the plasmon can be many eV wide, and another zero could have counted. Its energy hasn't been tested against measurement."], "values": {"unscreened_plasma_energy_of_free_electrons_eV": 1.84, "least_unscreened_plasma_energy_over_polarisations_eV": 0.65, "polarisation_of_plasmon_and_onset": "in the direction in which the crystal conducts best", "lowest_plasmon_eV": 11.3, "interband_onset_eV": null, "reflectance_percent": {"450 nm": 33, "550 nm": 33, "633 nm": 34, "650 nm": 35}, "permittivity_at_633_nm": {"ε1": 4.3, "ε2": 6.4}, "interband_ε2": {"0.5 eV": 12, "0.75 eV": 18, "1 eV": 18, "1.25 eV": 11, "1.5 eV": 10, "2 eV": 6.5, "3 eV": 7.6, "5 eV": 3.7}, "colour_CIELAB": {"L*": 65, "a*": 1, "b*": 2, "C*": 2}, "sunlight_absorbed_by_an_opaque_piece_percent": 61, "daylight_through_a_10_nm_film_percent": 50, "width_of_hyperbolic_range_eV": 0.3, "absorption_of_a_small_sphere_in_water_um2_per_um3": {"400 to 700 nm": 19, "700 to 1350 nm": 7.9}, "mean_interband_ε2_from_800_to_2500_nm": 14}, "structure": {"cell": {"a": 11.652, "b": 3.871, "c": 10.601, "beta": 111.11}, "sites": [["Sr", "4i", 0.0972, 0, 0.3984], ["Sr", "4i", 0.2553, 0, 0.8392], ["Ni", "2a", 0, 0, 0], ["Rh", "4i", 0.4599, 0, 0.1615], ["C", "2b", 0, 0.5, 0], ["C", "4i", 0.3321, 0, 0.3907], ["C", "4i", 0.3964, 0, 0.3145]], "relaxed_in": "r²SCAN", "starting_structure": "a calculated one from the Open Quantum Materials Database"}, "ground_state": {"method": "r²SCAN", "program": "dft", "energy_above_hull_meV_per_atom": 17, "magnetic_order": "none"}, "notes_on_the_results": {"notes": ["The free electrons' plasma energy is 1.84 eV (2.7 along b, 1.6 at 3° from c and 0.7 nearly perpendicular to the bc plane). The plasmon is given for light polarised in the direction in which the crystal conducts best. That polarisation's ε₁ first rises through zero at 0.70 eV, but with an ε₂ of 10 that is too damped to count as a plasmon. The lowest zero that is sharp, or has little loss, is the plasmon at 11.30 eV.", "Up to 8 eV, the mean ε₂ of the transitions between bands has local peaks of 18 at 0.8 eV and 9.0 at 2.6 eV. For light polarised in the direction in which the crystal conducts best, the ε₂ of the transitions between bands is already over 1 at 0.3 eV, the lowest energy that is looked at, so no onset is given. A clear window, in which it stays under 1 just above the plasmon, is looked for only where the plasmon lies under 5 eV.", "At 633 nm, by axis, ε is −1.6 + 5.9i along b, 4.3 + 8.0i at 3° from c and 10 + 5.2i nearly perpendicular to the bc plane. Depending on the polarisation, the reflectance runs from 28 to 40%, a contrast of 12 points.", "The absorption of a small sphere of it in water has no strong, clear peak between 0.5 and 5 eV, but rises to 50 μm² per μm³ by 5 eV. The sphere's plasmon needs ε₁ near −3.5 and a small ε₂.", "From 0.3 eV, the lowest energy that is looked at, to 0.60 eV the crystal is hyperbolic: ε₁ is negative for one polarisation and positive for another, and in both larger in size than ε₂. The loss matters least at 0.46 eV, where ε is −33 + 17i along b and 32 + 17i at 21° from c. Its upper end is set by the positive ε₁, and just beyond it ε is 35 + 37i at 15° from c."]}, "run_times": {"this_property": ["r²SCAN single point with independent-particle optics (12 atoms, 288 k-points, 144-point k-mesh for the optics, 158 bands, k·p interpolation between the k-points): 44 s on 16 vCPUs (AMD EPYC)."]}}